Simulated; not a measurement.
{"formula": "Pt2HfSi", "space_group": "Cmcm", "property": "Bader charges", "method": {"name": "r²SCAN, with Bader's analysis of the density", "program": "our DFT code", "known_error": "In our tests on over 100 crystals, our DFT code's and VASP's mean charges of an element differed by 0.01 e in the median, and by about 0.3 e at most, in perchlorates, where our DFT code's match a calculation with all the electrons."}, "notes": ["A Bader charge is not an oxidation state: in a salt it's usually smaller, and in an alloy it also counts how the atoms share the space.", "Our own script averages the atoms' charges, and gives any maximum of the density on a bond between two like atoms of a non-metal or metalloid to those atoms.", "Electrons between the atoms, as in an electride, count as an atom's unless the density has a maximum there.", "The values leave out spin–orbit coupling."], "structure": {"cell": {"a": 3.839, "b": 9.633, "c": 6.875}, "sites": [["Pt", "8f", 0, 0.1389, 0.0477], ["Hf", "4c", 0, 0.4422, 0.25], ["Si", "4c", 0, 0.7258, 0.25]], "relaxed_in": "r²SCAN", "starting_structure": "a calculated one from the Open Quantum Materials Database"}, "values": {"mean_charges_e": {"Pt": -1.31, "Hf": 1.9, "Si": 0.71}, "mean_basin_volumes_Å3": {"Pt": 20.2, "Hf": 12.8, "Si": 10.4}}, "ground_state": {"method": "r²SCAN", "program": "our DFT code", "energy_above_hull_meV_per_atom": 12, "magnetic_order": "none"}, "run_times": {"this_property": ["Our DFT code, r²SCAN single point with Bader charges (8 atoms, 750 k-points): 28 s on 4 vCPUs (Intel Xeon 6975P-C)."]}}